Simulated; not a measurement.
{"formula": "TlPuBr4", "space_group": "C2/m", "property": "magnetic ordering temperature, exchange couplings and magnons", "method": {"name": "r²SCAN+rVV10 fit to collinear orders' energies, with a classical Monte Carlo", "program": "The DFT code and UppASD 6.0.2", "known_error": "Our tests had too few crystals with such spins to give its error."}, "notes": ["These values belong to the calculated collinear order, which may well not be the real one, and another order would have others.", "The couplings are from the energies of collinear orders, with the relaxed crystal held. 16 runs were made, in cells of up to 24 atoms. The k-meshes have 24 to 60 points.", "The Curie–Weiss temperature is much rougher than an ordering temperature, and can have the wrong sign where couplings compete.", "With the same couplings, quantum spins S would have mean-field and Curie–Weiss temperatures (S + 1)/S times as large as these classical ones.", "The remaining notes are on the crystal's structure and ground state.", "A partly filled 5f shell has several states in r²SCAN, and a calculation can end in one that is up to 0.1 eV per atom above the lowest, with another gap and another ranking of the magnetic orders.", "r²SCAN puts the filled 5f levels of plutonium too high and the empty ones too low, so the real gap may be much wider than r²SCAN's, as it was by 1.5 to 2 eV in our tests of three dioxides.", "With spin–orbit coupling a gap in r²SCAN+rVV10 is usually too narrow, so it needn't be nearer the real one than the gap without.", "r²SCAN+rVV10 can choose the wrong magnetic order, or give one to a crystal that really has none."], "caution": "Some of these results are doubtful; see the notes after them.", "values": {"curie_temperature_K": null}, "structure": {"cell": {"a": 11.842, "b": 4.483, "c": 8.395, "beta": 105.65}, "sites": [["Tl", "2a", 0, 0, 0], ["Pu", "2d", 0, 0.5, 0.5], ["Br", "4i", 0.127, 0, 0.4075], ["Br", "4i", 0.3612, 0, 0.1686]], "relaxed_in": "r²SCAN+rVV10", "starting_structure": "a calculated one from the Alexandria database"}, "ground_state": {"method": "r²SCAN+rVV10", "program": "dft", "energy_above_hull_meV_per_atom": 75, "magnetic_order": "ferromagnetic", "kind_of_order_is_decided_in_this_method": false}, "notes_on_the_results": {"notes": ["Because of the f moments of Pu, none of the figures below is given as a value.", "They are fitted to E = −Σ J e·e over pairs of unit vectors, so a positive J favours parallel spins. There are 5 couplings, out to 9.0 Å, which take in those of longer bonds. Of the couplings, 2 are too small to tell from none, and taken as none. The fit misses the energies by 0.02 meV per spin, where those energies span 0.67 meV per spin. So large a misfit could hide weak couplings that matter, so the results are rough. The spins are Pu 5.0 μB, by the orders' net moments. Spin–orbit coupling is left out, and the functional describes the f moments of Pu badly, so what follows may be far from the truth.", "The chief couplings in meV, each with the first atom's number of such neighbours: Pu–Pu −0.11 (2 at 4.48 Å), +0.13 (4 at 6.33 Å), +0.03 (4 at 8.96 Å).", "All of one atom's couplings add up to: Pu +0.43 meV.", "In the model this order is stable against every small turn, so no spiral, canting or other order lies lower.", "In a classical Monte Carlo (UppASD) it orders at 0.83 K, against 1.7 K in mean field. In one direction its order has next to no stiffness, since its layers or chains are hardly coupled or since couplings cancel, and a lone layer or chain of such spins never quite orders. So the Monte Carlo's figure is only an estimate: the temperature at which the order spreads across the finite sample that was simulated, or across one of its layers. Whether and where the real crystal orders would depend on its anisotropy and on quantum fluctuations, which are left out. Couplings that oppose this order cancel 33% of those that favour it. The Monte Carlo's figure is sensitive to errors in that share. The Curie–Weiss temperature is +1.7 K for these classical spins.", "Magnons, by UppASD's linear spin-wave theory without anisotropy: their band is 0.51 meV wide, and some spins twist almost freely, at least in one direction, so no stiffness is given for the long waves.", "The remaining notes are on the crystal's structure and ground state.", "The ground state's moments on plutonium are the spins alone, without the orbital moments that spin–orbit coupling brings. The real moments on plutonium, and their order, may be quite different, or they may vanish.", "The magnetic order is undecided, since the lowest states are too close to rank with confidence.", "The gap depends on the order: in r²SCAN+rVV10 and on the same k-points, another state, with opposed spins and no net moment, has a gap that is 0.18 eV wider."]}, "run_times": {"this_property": ["r²SCAN+rVV10 single point, 16 runs (spin-polarised): from 34 s (12 atoms, 48 k-points) to 3.3 min (24 atoms, 36 k-points) on 16 vCPUs, summing to 25 min.", "UppASD, classical Heisenberg Monte Carlo temperature scan with the model's ground state and spin waves (1 spin and 5 couplings per cell, supercells of some thousands of spins): 20 s on 16 vCPUs (AMD EPYC).", "Together these used 6.9 vCPU-hours."]}}